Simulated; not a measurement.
{"material": "amorphous SiO₂/largely crystalline HfO₂ with an oxide layer of 50% Ag and 50% Tl", "family": "dipole layers between amorphous silica and largely crystalline hafnia", "design": {"dopant": "Ag", "codopant": "Tl", "share": 50}, "added_cations_1e14_per_cm2": {"Ag": 3.63, "Tl": 3.63}, "method": "Learned potentials made this structure. NEP89 quenched the two films, and PET-MAD relaxed them, and then, with every mass set to 25 u, melted the middle of the stack at 5000 K, held it at 3200 K for 4.5 ps, cooled it to 1400 K in 9 ps and then to 100 K, and relaxed it. r²SCAN at 500 eV (PAW, Γ point, dipole correction) then relaxed it for up to 12 steps, towards 0.12 eV/Å. Atoms tagged 0 stayed where the potentials put them, and those tagged 2 moved as one body. The undoped stacks' and crystalline oxides' values were calculated beforehand in the DFT code, with the same PAW files. A threshold shift is the vacuum step of a blank, which is the same stack with a layer of HfO₂, less this stack's.", "check_against_measurements": "This method missed its check: for six elements, differences between mean shifts were 0.32 V off, where 0.25 was allowed and predicting no change gives 0.44. That supports a large change's direction, and not its size. The other quantities are unchecked. No measured shift was compared for Ag. No measured shift was compared for Tl.", "limits": "There is no silicon channel, gate metal or fixed charge, and the layer was put at the interface by hand. The potentials have no explicit long-range electrostatics. PET-MAD's energies favour large dipoles more than r²SCAN's do, so it probably exaggerates differences between layers. The slab's free faces can set its gap. The melt's height is fixed by an assumed volume for each oxide, which the added thickness mostly repeats.", "note": "This is one small glass. Its step scatters from glass to glass by 0.6 to 1.2 V, depending on the layer, so only the mean of many is a prediction. A state's shares are as the DFT code divides it among the atoms, and another division would give other shares.", "zero_of_the_shifts": "The blank only adds HfO₂ to HfO₂, which should shift nothing, yet its vacuum step lies 0.26 ± 0.05 V from that of the stack with no layer, for an unknown cause. So the zero of these shifts is unsure by about that much, and those from the blank were mostly more negative than the measured ones.", "threshold_shift_of_all_cells_V": {"mean": -0.949, "standard_error": 0.081, "cells": 123, "mean_from_the_stack_with_no_layer": -0.672}, "r2SCAN": {"vacuum_step_hafnia_less_silica_eV": -0.934, "slab_gap_eV": 3.153, "highest_filled_state_shares": {"O": 0.63, "Si": 0.0, "Hf": 0.03, "Ag": 0.26, "Tl": 0.09}, "lowest_empty_state_shares": {"O": 0.35, "Si": 0.0, "Hf": 0.15, "Ag": 0.21, "Tl": 0.28}, "threshold_shift_V": -0.659, "largest_force_left_eV_per_angstrom": 0.117, "dopants": {"Ag": {"effective_coordination_number": 2.82, "oxygen_bond_angstrom": 2.259, "share_of_its_oxygens_on_Si": 0.0, "share_of_its_oxygens_on_Hf": 1.0}, "Tl": {"effective_coordination_number": 3.22, "oxygen_bond_angstrom": 2.612, "share_of_its_oxygens_on_Si": 0.33, "share_of_its_oxygens_on_Hf": 0.75}}, "Si_O_Si_bridges": 46, "oxygens_on_one_Si": 4, "O_O_bonds": 0}, "structure_from_the_learned_potentials": {"cell_angstrom": [10.5, 10.5, 29.0], "elements": "O O O Si O Si O Si O O O Si Si O Si O Si O O Si O O O Si Si O O O Si Si O Si O Si O Si O Si O Si O O Si O Si O O O O Si O O O O O O O O O O Si O Si O Si O O O O O Si O O O O O Hf O Hf Hf Hf Hf O O O O Hf O O Hf O O Hf O O Hf O O Hf O O O Hf O O O O Hf O Hf Hf O O O Hf O Hf O Hf O Hf O O Hf O O O O O O O O O O Hf Hf O Hf O Hf O O Hf O Ag O O O Ag Tl Ag Ag Tl O Tl Tl", "tags": "000101100101110000010110110111000110101010011011010010101100001101010001111121112211212122222212221121112121221222111212111222212112112122122112111111111111", "positions_angstrom": [[5.747, 2.725, 7.774], [1.735, 3.892, 5.805], [0.318, 4.396, 7.952], [6.12, 3.231, 9.288], [6.294, 5.914, 7.634], [4.848, 4.957, 11.514], [1.472, 3.842, 10.428], [0.259, 4.372, 6.324], [9.318, 0.576, 5.543], [5.463, 3.231, 15.384], [5.131, 6.697, 5.538], [9.953, 8.871, 11.364], [0.762, 4.97, 9.437], [3.219, 4.746, 15.303], [8.843, 1.992, 6.204], [10.344, 5.91, 5.921], [7.461, 5.685, 8.736], [9.013, 8.357, 6.183], [1.593, 8.544, 7.907], [6.812, 8.887, 11.085], [6.5, 4.325, 5.583], [5.795, 8.818, 9.807], [10.134, 10.249, 12.235], [5.953, 2.95, 6.185], [1.694, 7.964, 9.394], [6.722, 7.685, 12.202], [3.918, 0.04, 8.77], [10.037, 5.522, 10.39], [10.148, 5.959, 11.965], [4.329, 8.958, 9.114], [9.634, 3.344, 5.714], [9.035, 6.769, 6.385], [1.346, 0.962, 8.576], [1.207, 3.463, 12.044], [4.179, 4.257, 12.801], [6.416, 5.857, 6.004], [0.495, 8.734, 10.149], [2.049, 9.017, 6.425], [6.354, 1.962, 10.263], [10.226, 0.905, 8.606], [7.324, 6.454, 10.134], [4.352, 7.884, 7.877], [3.193, 3.701, 6.533], [1.66, 6.334, 9.317], [7.3, 6.236, 11.744], [0.735, 9.336, 5.567], [3.101, 8.445, 10.059], [8.643, 5.793, 12.524], [9.304, 1.963, 7.772], [6.518, 1.33, 11.763], [8.743, 6.346, 7.958], [9.842, 10.011, 7.88], [0.725, 4.958, 12.669], [4.4, 3.028, 5.62], [8.424, 8.932, 10.772], [3.531, 5.275, 7.014], [4.982, 4.205, 10.044], [4.279, 6.427, 11.866], [7.236, 1.981, 5.868], [2.794, 10.474, 6.532], [9.833, 9.723, 6.28], [7.792, 6.409, 5.43], [9.584, 1.205, 11.684], [10.389, 2.505, 12.144], [3.943, 6.858, 6.64], [9.67, 1.052, 10.092], [7.516, 4.09, 9.053], [10.384, 7.552, 12.24], [2.828, 7.73, 5.827], [3.059, 2.506, 7.655], [2.815, 0.906, 7.885], [6.294, 10.228, 11.805], [6.417, 4.941, 12.045], [5.359, 0.681, 19.051], [4.169, 4.57, 18.921], [1.955, 3.067, 19.995], [0.365, 5.557, 23.14], [5.488, 1.921, 12.818], [4.797, 4.55, 16.874], [0.473, 1.28, 19.213], [2.116, 8.221, 22.035], [7.364, 5.558, 23.14], [4.251, 9.472, 17.401], [4.108, 2.543, 17.42], [7.366, 6.81, 21.556], [2.271, 2.694, 12.944], [9.114, 8.221, 22.038], [5.822, 2.942, 20.004], [7.363, 4.086, 21.752], [5.612, 2.97, 22.042], [0.364, 9.336, 21.752], [9.113, 4.41, 23.567], [7.366, 0.305, 23.146], [7.362, 1.559, 21.564], [8.984, 0.345, 19.39], [0.364, 0.304, 23.146], [5.619, 9.658, 23.567], [2.114, 4.408, 23.57], [0.344, 4.477, 19.435], [6.12, 9.826, 15.708], [7.367, 9.339, 21.749], [1.758, 5.751, 19.08], [7.428, 1.662, 19.374], [0.557, 0.148, 17.655], [5.609, 1.602, 23.518], [7.104, 1.642, 17.386], [2.113, 6.85, 23.508], [8.252, 5.9, 17.273], [5.614, 6.853, 23.51], [3.863, 5.557, 23.138], [3.618, 6.484, 19.369], [3.861, 4.084, 21.75], [9.112, 9.656, 23.57], [9.116, 1.6, 23.518], [3.964, 9.671, 19.365], [6.712, 4.723, 17.564], [5.36, 8.052, 16.248], [2.112, 1.598, 23.521], [4.089, 2.63, 14.062], [5.612, 4.412, 23.564], [3.9, 2.472, 19.369], [5.662, 6.051, 15.256], [9.425, 5.064, 15.962], [2.112, 2.967, 22.045], [0.364, 6.809, 21.555], [3.865, 6.81, 21.554], [2.117, 9.655, 23.565], [3.929, 7.911, 14.714], [9.117, 6.851, 23.512], [3.854, 0.981, 15.179], [2.466, 8.268, 19.783], [0.364, 1.557, 21.563], [4.323, 6.672, 17.489], [7.302, 7.654, 17.048], [9.112, 2.97, 22.044], [4.138, 6.068, 14.035], [3.861, 1.558, 21.563], [5.617, 8.221, 22.036], [9.097, 2.92, 19.939], [3.866, 0.305, 23.145], [3.869, 9.337, 21.751], [2.576, 0.703, 19.348], [5.269, 0.796, 16.72], [0.364, 4.084, 21.753], [8.906, 2.834, 16.921], [0.38, 2.988, 18.034], [9.325, 5.694, 18.904], [8.079, 1.516, 12.193], [1.051, 4.864, 15.68], [3.573, 9.754, 13.181], [8.197, 9.29, 18.131], [6.67, 5.438, 19.805], [1.21, 1.476, 15.82], [5.201, 8.093, 19.886], [7.75, 3.615, 14.321], [0.705, 8.242, 17.846]]}, "structure_after_r2SCAN": {"cell_angstrom": [10.5, 10.5, 29.0], "elements": "O O O Si O Si O Si O O O Si Si O Si O Si O O Si O O O Si Si O O O Si Si O Si O Si O Si O Si O Si O O Si O Si O O O O Si O O O O O O O O O O Si O Si O Si O O O O O Si O O O O O Hf O Hf Hf Hf Hf O O O O Hf O O Hf O O Hf O O Hf O O Hf O O O Hf O O O O Hf O Hf Hf O O O Hf O Hf O Hf O Hf O O Hf O O O O O O O O O O Hf Hf O Hf O Hf O O Hf O Ag O O O Ag Tl Ag Ag Tl O Tl Tl", "tags": "000101100101110000010110110111000110101010011011010010101100001101010001111121112211212122222212221121112121221222111212111222212112112122122112111111111111", "positions_angstrom": [[5.747, 2.725, 7.774], [1.735, 3.892, 5.805], [0.318, 4.396, 7.952], [6.116, 3.234, 9.263], [6.294, 5.914, 7.634], [4.665, 4.938, 11.346], [1.337, 3.839, 10.38], [0.259, 4.372, 6.324], [9.318, 0.576, 5.543], [5.055, 3.229, 15.122], [5.131, 6.697, 5.538], [9.868, 8.891, 11.365], [0.682, 5.006, 9.425], [2.742, 4.595, 14.977], [8.843, 1.992, 6.204], [10.344, 5.91, 5.921], [7.461, 5.685, 8.736], [9.013, 8.357, 6.183], [1.593, 8.544, 7.907], [6.721, 8.869, 11.077], [6.5, 4.325, 5.583], [5.779, 8.777, 9.754], [10.073, 10.279, 12.228], [5.953, 2.95, 6.185], [1.653, 7.982, 9.404], [6.608, 7.667, 12.183], [3.918, 0.04, 8.77], [9.934, 5.562, 10.343], [9.987, 5.963, 11.93], [4.306, 8.955, 9.104], [9.634, 3.344, 5.714], [9.035, 6.769, 6.385], [1.346, 0.962, 8.576], [0.98, 3.465, 11.959], [3.791, 4.172, 12.446], [6.416, 5.857, 6.004], [0.445, 8.73, 10.174], [2.049, 9.017, 6.425], [6.321, 1.941, 10.201], [10.226, 0.905, 8.606], [7.246, 6.434, 10.13], [4.352, 7.884, 7.877], [3.193, 3.701, 6.533], [1.599, 6.355, 9.325], [7.13, 6.2, 11.734], [0.735, 9.336, 5.567], [3.066, 8.462, 10.044], [8.487, 5.719, 12.468], [9.304, 1.963, 7.772], [6.375, 1.276, 11.69], [8.743, 6.346, 7.958], [9.842, 10.011, 7.88], [0.61, 4.986, 12.606], [4.4, 3.028, 5.62], [8.337, 8.962, 10.791], [3.531, 5.275, 7.014], [4.94, 4.208, 9.901], [4.09, 6.409, 11.656], [7.236, 1.981, 5.868], [2.794, 10.474, 6.532], [9.833, 9.723, 6.28], [7.792, 6.409, 5.43], [9.45, 1.205, 11.652], [10.073, 2.635, 12.03], [3.943, 6.858, 6.64], [9.632, 1.008, 10.074], [7.516, 4.09, 9.053], [10.211, 7.549, 12.243], [2.828, 7.73, 5.827], [3.059, 2.506, 7.655], [2.815, 0.906, 7.885], [6.103, 10.188, 11.751], [6.185, 4.939, 12.015], [4.696, 0.53, 18.71], [3.518, 4.43, 18.581], [1.293, 2.913, 19.608], [-0.307, 5.379, 22.752], [5.309, 1.93, 12.658], [4.233, 4.445, 16.576], [-0.158, 1.147, 18.813], [1.444, 8.044, 21.648], [6.692, 5.38, 22.752], [3.608, 9.334, 17.045], [3.525, 2.418, 17.049], [6.693, 6.632, 21.169], [1.945, 2.544, 12.806], [8.442, 8.043, 21.65], [5.169, 2.793, 19.618], [6.69, 3.908, 21.364], [4.939, 2.792, 21.654], [-0.309, 9.159, 21.365], [8.44, 4.232, 23.18], [6.693, 0.128, 22.758], [6.69, 1.382, 21.177], [8.364, 0.22, 19.028], [-0.308, 0.127, 22.759], [4.946, 9.481, 23.18], [1.442, 4.23, 23.182], [-0.301, 4.346, 19.079], [5.509, 9.687, 15.36], [6.695, 9.161, 21.361], [1.106, 5.597, 18.652], [6.791, 1.52, 19.022], [-0.072, 0.031, 17.245], [4.937, 1.424, 23.131], [6.48, 1.456, 17.045], [1.44, 6.672, 23.12], [7.674, 5.831, 16.968], [4.942, 6.675, 23.122], [3.191, 5.38, 22.75], [2.953, 6.341, 18.993], [3.188, 3.907, 21.362], [8.44, 9.479, 23.183], [8.443, 1.422, 23.131], [3.299, 9.529, 19.01], [6.156, 4.621, 17.245], [4.765, 7.932, 15.929], [1.439, 1.42, 23.133], [3.78, 2.578, 13.791], [4.939, 4.234, 23.176], [3.248, 2.335, 18.99], [5.122, 6.026, 14.912], [8.906, 5.078, 15.672], [1.44, 2.79, 21.657], [-0.308, 6.632, 21.167], [3.192, 6.632, 21.167], [1.444, 9.478, 23.178], [3.3, 7.816, 14.409], [8.444, 6.673, 23.124], [3.389, 0.922, 14.824], [1.79, 8.122, 19.382], [-0.308, 1.38, 21.175], [3.708, 6.525, 17.138], [6.694, 7.565, 16.758], [8.44, 2.792, 21.656], [3.593, 6.006, 13.729], [3.189, 1.381, 21.175], [4.945, 8.044, 21.648], [8.429, 2.788, 19.552], [3.194, 0.127, 22.758], [3.196, 9.16, 21.364], [1.921, 0.569, 18.939], [4.668, 0.62, 16.425], [-0.308, 3.907, 21.365], [8.28, 2.653, 16.603], [-0.264, 2.863, 17.648], [8.711, 5.594, 18.6], [7.93, 1.382, 12.158], [0.547, 4.79, 15.468], [3.157, 9.742, 12.912], [7.625, 9.141, 17.825], [5.984, 5.286, 19.44], [0.622, 1.444, 15.446], [4.531, 7.949, 19.504], [7.364, 3.554, 14.112], [0.148, 8.118, 17.312]]}, "run_times": ["melt and quench of 2 cells with the learned potential PET-MAD, 64 runs (156 atoms): 1,989 to 6,281 s each on 4 vCPUs (AMD EPYC, Intel Xeon).", "r²SCAN relaxation, 124 runs (156 atoms): 122 to 889 s each on 16 vCPUs (AMD EPYC, Intel Xeon).", "HSE06 single point, 4 runs (156 atoms): 450 to 810 s each on 16 vCPUs (AMD EPYC, Intel Xeon)."]}